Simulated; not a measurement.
{"formula": "Na2MnCr2Se6", "space_group": "C2/m", "property": "magnetic ground state among collinear orders", "method": {"name": "r²SCAN", "program": "dft", "known_error": "On insulators without a U in our tests, it told rightly whether a magnet has a net moment or is an antiferromagnet in 124 of 135, missed measured ordered moments by 0.4 μB on average, and gave an order to 9 of 22 that really have none. Its competing phases and elements may have used any of our builds. Put on one zero, their energies agreed within 0.13 meV per atom in nine of ten, but about one magnetic run in fifty ended in another state."}, "notes": ["The moments are spins alone, and a site's is that within a sphere whose radius is about 0.4 of its atom's shortest bond.", "A label such as Se1 counts that element's sites, in the structure's order."], "caution": "Some of these results are doubtful; see the notes after them.", "values": {"magnetic_order": "ferromagnetic", "kind_of_order_is_decided_in_this_method": false, "net_moment_μB_per_formula_unit": 9.0, "magnetisation_T": 0.43, "site_moments_μB": {"Mn": 3.38, "Cr": 2.92, "Se1": -0.11, "Se2": -0.12}, "list_of_orders": [{"order": "parallel spins", "energy_meV_per_magnetic_atom": 0}, {"order": "spins opposed in none of the Cr–Mn pairs at 3.67 Å, none of the Cr–Cr pairs at 3.68 Å and all of the Mn–Mn pairs at 7.24 Å", "energy_meV_per_magnetic_atom": 0.1}, {"order": "spins opposed in none of the Cr–Mn pairs at 3.67 Å, half of the Cr–Cr pairs at 3.68 Å and half of the Mn–Mn pairs at 7.24 Å", "energy_meV_per_magnetic_atom": 18.8}, {"order": "spins opposed in all of the Cr–Mn pairs at 3.67 Å, all of the Cr–Cr pairs at 3.68 Å and none of the Mn–Mn pairs at 7.24 Å", "energy_meV_per_magnetic_atom": 31}, {"order": "Cr opposed to Mn (spins opposed in all of the Cr–Mn pairs at 3.67 Å, none of the Cr–Cr pairs at 3.68 Å and none of the Mn–Mn pairs at 7.24 Å)", "energy_meV_per_magnetic_atom": 51}]}, "structure": {"cell": {"a": 6.389, "b": 11.05, "c": 7.239, "beta": 106.98}, "sites": [["Na", "4g", 0, 0.1656, 0], ["Mn", "2c", 0, 0, 0.5], ["Cr", "4h", 0, 0.3323, 0.5], ["Se", "4i", 0.2633, 0, 0.3011], ["Se", "8j", 0.2307, 0.1645, 0.6985]], "relaxed_in": "r²SCAN", "starting_structure": "a calculated one, made by putting other elements into a structure from the Materials Project or the Crystallography Open Database and relaxing it with the learned potential PET-OMat"}, "ground_state": {"method": "r²SCAN", "program": "dft", "energy_above_hull_meV_per_atom": 3}, "notes_on_the_results": {"notes": ["By their coarse meshes of k-points, the list's energies can be several meV off.", "The magnetic order is undecided, since the lowest states are too close to rank with confidence. One of them has opposed spins and no net moment, and the values are for another.", "This is the lowest state found from 14 collinear starts. The list's distances and energies, per Mn or Cr atom, are from rougher runs with fewer k-points, on the structure relaxed from parallel spins. With the full k-points, and relaxed only where that promised a gain, the best other state lies 0.1 meV per Mn or Cr atom higher. The gap depends on the order: in r²SCAN and on the same k-points, another state, with opposed spins and no net moment, has a gap that is 0.14 eV wider. The list leaves out further states, from +26 up.", "Calculated moments can open a gap as narrow as this crystal's in one that is really a metal, as r²SCAN's do in TaSe₂, though a real gap may also be wider."]}}